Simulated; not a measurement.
{"formula": "Ca2GeI6", "space_group": "P-31m", "property": "effective masses", "method": {"name": "r²SCAN+rVV10 without spin–orbit coupling or phonons, as the bare bands' conductivity masses, averaged over each edge's carriers at 300 K", "program": "The DFT code and BoltzTraP2 26.3.1", "known_error": "In our tests against HSE06 with spin–orbit coupling, r²SCAN's mean masses were 8% off for the electrons of 12 semiconductors and 13% off for the holes of nine, which were mostly too light."}, "notes": ["A carrier's mass is the harmonic mean over directions.", "The distance to the next band is the least at one k-point, among the states within 0.1 eV of the edge.", "Spin–orbit coupling on its heavy atoms can change the masses markedly.", "Coordinates of k are in the reciprocal axes of the conventional cell.", "The remaining notes are on the crystal's structure and ground state.", "The gap of a halide in r²SCAN+rVV10 is typically 25 to 35% too narrow, by our tests.", "With spin–orbit coupling a gap in r²SCAN+rVV10 is usually too narrow, so it needn't be nearer the real one than the gap without."], "structure": {"cell": {"a": 7.613, "c": 6.947}, "sites": [["Ca", "2c", "1/3", "2/3", 0], ["Ge", "1a", 0, 0, 0], ["I", "6k", 0.3231, 0, 0.2526]], "relaxed_in": "r²SCAN+rVV10", "starting_structure": "a calculated one from the Alexandria database"}, "values": {"electron_mass_mₑ": 0.98, "electron_masses_by_direction_mₑ": {"in the ab plane": 1.2, "along c": 0.73}, "electron_density_of_states_mass_mₑ": 7.0, "effective_density_of_conduction_states_at_300_K_per_cm3": 4.6e+20, "conduction_bottom_at": "near k = (0.44, 0.13, 0.36)", "distance_to_the_next_conduction_band_eV": 0.0, "hole_mass_mₑ": 1.4, "hole_masses_by_direction_mₑ": {"in the ab plane": 2.0, "along c": 0.93}, "hole_density_of_states_mass_mₑ": 1.8, "effective_density_of_valence_states_at_300_K_per_cm3": 5.9e+19, "valence_top_at": "A", "distance_to_the_next_valence_band_eV": 0.68}, "ground_state": {"method": "r²SCAN+rVV10", "program": "dft", "energy_above_hull_meV_per_atom": 4, "magnetic_order": "none"}, "notes_on_the_results": {"notes": ["The conduction band comes within 0.02 eV of its bottom at A too."]}, "run_times": {"this_property": ["r²SCAN+rVV10 single point with band energies, 2 runs (9 atoms, 36 k-points): 8 s (bands at 1 k-point) and 10 s (bands at 24 k-points) on 4 vCPUs (AMD EPYC).", "r²SCAN+rVV10 single point with band energies, 5 runs (9 atoms, 36 k-points): from 9 s (bands at 142 k-points) to 19 s (bands at 320 k-points) on 16 vCPUs (AMD EPYC), summing to 72 s.", "BoltzTraP2, band interpolation and Boltzmann transport (9 atoms, 4 bands, 649 irreducible k-points): 12 s on 4 vCPUs (Intel Xeon).", "Together these used 21 vCPU-minutes."]}}